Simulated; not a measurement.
{"formula": "Sr2IrN", "space_group": "P4/mmm", "property": "optical response and colour of a metal", "method": {"name": "r²SCAN+rVV10", "program": "dft", "known_error": "In our tests on 21 metals, its reflectance near 633 nm missed the measured one by 4 percentage points in the median, but by 19 to 28 in copper, TiN and AuAl₂, and in an earlier test by 38 in VN."}, "notes": ["The spectrum is that of independent particles, without local fields or spin–orbit coupling. The free electrons' damping isn't calculated, but taken as 0.1 eV. The transitions between bands are smeared by 0.1 eV, and their lifetimes, which would smooth peaks and dips, are left out.", "A reflectance is a flat surface's at normal incidence, and the colour is that of its mirror reflection in daylight. They and ε are means over polarisations. The film is free-standing and has that mean ε, and the sunlight is AM1.5G. The sphere is far smaller than the wavelength, and a value for a range is a mean over photon energy. The dip is the lowest clear local minimum from 390 to 750 nm, and its place is only rough.", "The lowest plasmon is taken as the first energy at which ε₁ rises through zero with an ε₂ under 2, or under 5 if that zero is sharp. The strongest peak of energy loss can lie far higher. Over 8 eV ε₁ often grazes zero, so the plasmon can be many eV wide, and another zero could have counted. Its energy hasn't been tested against measurement."], "caution": "Some of these results are doubtful; see the notes after them.", "structure": {"cell": {"a": 5.35, "c": 3.761}, "sites": [["Sr", "2e", 0, 0.5, 0.5], ["Ir", "1a", 0, 0, 0], ["N", "1b", 0, 0, 0.5]], "relaxed_in": "r²SCAN+rVV10", "starting_structure": "a calculated one from the Alexandria database"}, "values": {"unscreened_plasma_energy_of_free_electrons_eV": 4.22, "least_unscreened_plasma_energy_over_polarisations_eV": 1.89, "polarisation_of_plasmon_and_onset": "along c", "lowest_plasmon_eV": 9.13, "interband_onset_eV": 0.34, "reflectance_percent": {"450 nm": 41, "550 nm": 48, "633 nm": 42, "650 nm": 41}, "permittivity_at_633_nm": {"ε1": 0.3, "ε2": 8.2}, "dip_in_reflectance": {"wavelength_nm": 690, "reflectance_percent": 40}, "interband_ε2": {"0.5 eV": 15, "0.75 eV": 14, "1 eV": 11, "1.25 eV": 11, "1.5 eV": 5.8, "2 eV": 8.0, "3 eV": 3.8, "5 eV": 2.6}, "colour_CIELAB": {"L*": 74, "a*": -7, "b*": 6, "C*": 9}, "sunlight_absorbed_by_an_opaque_piece_percent": 51, "daylight_through_a_10_nm_film_percent": 46, "width_of_hyperbolic_range_eV": 0.0, "absorption_of_a_small_sphere_in_water_um2_per_um3": {"400 to 700 nm": 30, "700 to 1350 nm": 9.7}, "mean_interband_ε2_from_800_to_2500_nm": 12}, "ground_state": {"method": "r²SCAN+rVV10", "program": "dft", "energy_above_hull_meV_per_atom": 7, "magnetic_order": "none"}, "notes_on_the_results": {"notes": ["The free electrons' plasma energy is 4.22 eV (1.9 across c and 6.8 along c). The plasmon is given for light polarised along c, where the crystal conducts best. That polarisation's ε₁ first rises through zero at 4.24 eV, but with an ε₂ of 2.2 that is too damped to count as a plasmon. With such a loss a zero counts only if its width is under a fifth of its energy, and this one's width is 2.38 eV. The lowest zero that is sharp, or has little loss, is the plasmon at 9.13 eV.", "Up to 8 eV, the mean ε₂ of the transitions between bands has local peaks of 8.9 at 2.2 eV and 3.7 at 6.0 eV. For light polarised along c, the ε₂ of the transitions between bands first reaches 1 at 0.34 eV. A clear window, in which it stays under 1 just above the plasmon, is looked for only where the plasmon lies under 5 eV.", "At 633 nm, by axis, ε is 5.1 + 7.3i across c and −9.3 + 9.9i along c. Depending on the polarisation, it reflects 30% across c and 67% along c, a contrast of 36 points by the unrounded values.", "Between 0.5 and 5 eV, a small sphere of it in water absorbs with its most prominent peak at 3.33 eV, where its cross-section for each volume is 64 μm² per μm³ and ε is −2.7 + 2.6i for the polarisation that absorbs most. The sphere's plasmon needs ε₁ near −3.5 and a small ε₂.", "From 2.64 eV to 4.23 eV, ε₁ is negative for one polarisation and positive for another, and that is the widest of several such stretches. But to count as hyperbolic it has to be larger in size than ε₂ in both, and no such range is 0.05 eV wide. Within that stretch it comes nearest at 3.08 eV, where ε is 2.2 + 4.4i across c and −3.8 + 3.1i along c.", "Its free electrons move almost only along one direction. Such a metal often opens a gap by a Peierls distortion, which needs a larger cell or less symmetry than the relaxation allows."]}, "run_times": {"this_property": ["r²SCAN+rVV10 single point with independent-particle optics (4 atoms, 512 k-points, 46 empty bands, k·p interpolation between the k-points): 7.5 min on 4 vCPUs (AMD EPYC)."]}}